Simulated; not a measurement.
{"formula": "LaRhIrP2", "space_group": "P4/nmm", "property": "electric field gradients and quadrupole couplings", "method": {"name": "r²SCAN", "program": "dft", "known_error": "These runs use's own PAW data, which differ from the ground state's."}, "notes": ["The gradients are for atoms at rest. Vzz is the tensor's principal value of largest size. A coupling is the size of eQVzz/h, for the isotope's tabulated quadrupole moment Q (Stone, IAEA, INDC(NDS)-0833, 2021). A site's number counts its element's sites in the structure's order.", "Spin–orbit coupling is left out, which can move the gradients at and beside Ir. In our tests it moved some heavy elements' by next to nothing, and Bi's in Bi₂Se₃ by over half."], "caution": "Some of these results are doubtful; see the notes after them.", "structure": {"origin_choice": 2, "cell": {"a": 4.226, "c": 9.559}, "sites": [["La", "2c", 0.25, 0.25, 0.2569], ["Rh", "2a", 0.75, 0.25, 0], ["Ir", "2c", 0.25, 0.25, 0.6099], ["P", "2b", 0.75, 0.25, 0.5], ["P", "2c", 0.25, 0.25, 0.8627]], "relaxed_in": "r²SCAN", "starting_structure": "a calculated one from the Open Quantum Materials Database"}, "values": {"sites": {"La": {"Vzz_1e21_V_per_m2": -0.43, "asymmetry": 0.0, "isotope": "139La", "quadrupole_coupling_size_MHz": 2.13, "highest_NQR_line_MHz": 0.455}, "Rh": {"Vzz_1e21_V_per_m2": -4.64, "asymmetry": 0.0}, "Ir": {"Vzz_1e21_V_per_m2": -2.13, "asymmetry": 0.0, "Vzz_axis": "along c (towards a neighbouring P)", "isotope": "191Ir", "quadrupole_coupling_size_MHz": 42.1, "highest_NQR_line_MHz": 21.1}, "P1": {"Vzz_1e21_V_per_m2": -2.29, "asymmetry": 0.0}, "P2": {"Vzz_1e21_V_per_m2": -0.04, "asymmetry": 0.0}}}, "ground_state": {"method": "r²SCAN", "program": "dft", "energy_above_hull_meV_per_atom": 0, "magnetic_order": "none"}, "notes_on_the_results": {"notes": ["At Ir, a coarser mesh of k-points changes the gradient by 10%.", "By Löwdin's projections in the DFT code, Ir's d orbitals hold 8.01 electrons, and dxy + dx²−y² − (dxz + dyz)/2 − dz² is −0.13, with z along the axis of Vzz. These counts move charge from anions to cations, so they compare only between sites with like neighbours, and to about 0.03 electron. A positive imbalance makes Vzz more positive, but uneven p orbitals, which aren't counted, often outweigh it.", "The gradient at Ir is less sure than the known error says.", "At La, Rh, P1 and P2, a coarser mesh of k-points may change the gradient by up to a quarter, or by 0.04 × 10²¹ V/m² where it is small."]}, "run_times": {"this_property": ["r²SCAN single point with electric field gradients (10 atoms, 2,352 k-points): 70 s on 4 vCPUs (Intel Xeon).", "r²SCAN single point with electric field gradients on a coarser k-mesh as a check (10 atoms, 1,152 k-points): 47 s on 4 vCPUs (Intel Xeon).", "r²SCAN single point (10 atoms, 576 k-points): 23 s on 4 vCPUs (AMD EPYC).", "Together these used 9.3 vCPU-minutes."]}}